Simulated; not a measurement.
{"formula": "HgCd2O3", "space_group": "R-3m", "property": "band gap under pressure", "method": {"name": "r²SCAN, from cells of slightly less and more volume with the shape and atoms relaxed, at 0 K", "program": "dft", "known_error": "In our tests of r²SCAN on nine mostly stiff crystals without moments, the gap's dE/d ln V was on average 1.0 eV from the measured one and its dE/dP 7 meV per GPa, though a soft crystal's error per GPa can be many times that."}, "notes": ["The slopes leave out spin–orbit coupling, which can change them.", "The remaining notes are on the crystal's structure and ground state.", "The gap of an oxide of Zn, Cd, In or tetravalent Sn in r²SCAN is often half the real one."], "caution": "Some of these results are doubtful; see the notes after them.", "structure": {"cell": {"a": 3.42, "c": 26.828}, "sites": [["Hg", "3a", 0, 0, 0], ["Cd", "6c", 0, 0, 0.216], ["O", "3b", 0, 0, 0.5], ["O", "6c", 0, 0, 0.0736]], "relaxed_in": "r²SCAN", "starting_structure": "a calculated one from the Alexandria database"}, "values": {"gap_slope_with_pressure_meV_per_GPa": 12.7, "gap_slope_with_log_volume_eV": -1.34, "least_direct_gap_slope_with_log_volume_eV": -1.56, "hydrostatic_bulk_modulus_GPa": 106}, "ground_state": {"method": "r²SCAN", "program": "dft", "energy_above_hull_meV_per_atom": 7, "band_gap_eV": 0.43, "band_gap_with_spin_orbit_eV": 0.46, "magnetic_order": "none"}, "notes_on_the_results": {"notes": ["With 2% less and more volume (steps of 0.02 in ln V), and the shape and atoms relaxed, the pressure changes by +2.21 and −2.02 GPa, which is a bulk modulus of 106 GPa. Each 1% of volume changes a by 0.46% and c by 0.08%.", "The r²SCAN gap changes by +24 meV when squeezed and by −30 meV when stretched, so dE/d ln V is −1.34 eV and dE/dP is 12.7 meV per GPa.", "The least direct gap changes by +31 meV when squeezed and by −31 meV when stretched, so its dE/d ln V is −1.56 eV and its dE/dP is 14.8 meV per GPa.", "In this method a strain lowers the structure's energy, so it is mechanically unstable, and these results are for it with its symmetry kept."]}, "run_times": {"this_property": ["r²SCAN relaxation in a fixed cell, 5 runs (6 atoms, 512 k-points): from 11 s (1 step) to 28 s (4 steps) on 4 vCPUs, summing to 1.7 min.", "r²SCAN single point with band energies, 3 runs (6 atoms, 338 k-points): from 4 s (bands at 38 k-points) to 9 s (bands at 56 k-points) on 4 vCPUs, summing to 21 s.", "Together these used 8.2 vCPU-minutes."]}}